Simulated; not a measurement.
{"formula": "BaCaSn", "space_group": "Pnma", "property": "shifts of the vibrations at Γ with pressure", "method": {"name": "harmonic modes at Γ, from force constants by perturbation theory in r²SCAN, in cells with 2% less and more volume, with the shape and atoms relaxed", "program": "The DFT code, with our own scripts for the modes and their slopes", "known_error": "In our tests on 14 insulators without moments, half of 62 measured slopes, all under 10 cm⁻¹ per GPa, were met within 0.4, and nine in ten within 1.1."}, "notes": ["A Grüneisen parameter is −d ln ν/d ln V, and a slope is that times the frequency over the bulk modulus, both at zero pressure and 0 K.", "In our tests, two codes' Grüneisen parameters differed by up to 0.15 for lines above 170 cm⁻¹, and mostly by up to 0.4 for those from 90 to 150, and none under 90 was compared. For a line near 90 cm⁻¹ that pressure softens fast, they were −5.9 and −4.4.", "Polar modes are taken at their transverse frequencies.", "The values leave out spin–orbit coupling."], "structure": {"cell": {"a": 8.898, "b": 5.318, "c": 9.674}, "sites": [["Ba", "4c", 0.0207, 0.25, 0.1818], ["Ca", "4c", 0.1441, 0.25, 0.5728], ["Sn", "4c", 0.2768, 0.25, 0.8929]], "relaxed_in": "r²SCAN", "starting_structure": "a calculated one from the Materials Project"}, "values": {"highest_mode_slope_cm-1_per_GPa": 7.7, "highest_mode_gruneisen_parameter": 1.33, "least_gruneisen_parameter_of_modes_from_50_cm-1": 0.8, "modes": [{"frequency_cm-1": 52, "symmetry": "Ag", "allowed_in": "Raman", "gruneisen_parameter": 0.8, "slope_cm-1_per_GPa": 1.3, "kinetic_energy_and_motion": "Ba 68%, Sn 29%"}, {"frequency_cm-1": 53, "symmetry": "B3u", "allowed_in": "infrared", "gruneisen_parameter": 1.3, "slope_cm-1_per_GPa": 2.3, "kinetic_energy_and_motion": "Ba 91%"}, {"frequency_cm-1": 57, "symmetry": "Au", "allowed_in": "neither Raman nor infrared", "gruneisen_parameter": 1.6, "slope_cm-1_per_GPa": 3.0, "kinetic_energy_and_motion": "Ba 100%"}, {"frequency_cm-1": 61, "symmetry": "Ag", "allowed_in": "Raman", "gruneisen_parameter": 0.9, "slope_cm-1_per_GPa": 1.9, "kinetic_energy_and_motion": "Ba 74%, Sn 23%"}, {"frequency_cm-1": 63, "symmetry": "B1g", "allowed_in": "Raman", "gruneisen_parameter": 1.5, "slope_cm-1_per_GPa": 3.2, "kinetic_energy_and_motion": "Ba 96%"}, {"frequency_cm-1": 65, "symmetry": "B1u", "allowed_in": "infrared", "gruneisen_parameter": 1.1, "slope_cm-1_per_GPa": 2.4, "kinetic_energy_and_motion": "Ba 48%, Sn 36%, Ca 16%"}, {"frequency_cm-1": 65, "symmetry": "B3g", "allowed_in": "Raman", "gruneisen_parameter": 1.4, "slope_cm-1_per_GPa": 3.0, "kinetic_energy_and_motion": "Ba 100%"}, {"frequency_cm-1": 66, "symmetry": "B2g", "allowed_in": "Raman", "gruneisen_parameter": 1.6, "slope_cm-1_per_GPa": 3.6, "kinetic_energy_and_motion": "Ba 90%"}, {"frequency_cm-1": 68, "symmetry": "Au", "allowed_in": "neither Raman nor infrared", "gruneisen_parameter": 1.2, "slope_cm-1_per_GPa": 2.7, "kinetic_energy_and_motion": "Sn 87%"}, {"frequency_cm-1": 75, "symmetry": "B2u", "allowed_in": "infrared", "gruneisen_parameter": 1.9, "slope_cm-1_per_GPa": 4.8, "kinetic_energy_and_motion": "Ba 52%, Sn 45%"}, {"frequency_cm-1": 75, "symmetry": "B3g", "allowed_in": "Raman", "gruneisen_parameter": 1.2, "slope_cm-1_per_GPa": 3.0, "kinetic_energy_and_motion": "Sn 92%"}, {"frequency_cm-1": 78, "symmetry": "B1g", "allowed_in": "Raman", "gruneisen_parameter": 0.9, "slope_cm-1_per_GPa": 2.4, "kinetic_energy_and_motion": "Sn 95%"}, {"frequency_cm-1": 79, "symmetry": "B3u", "allowed_in": "infrared", "gruneisen_parameter": 1.6, "slope_cm-1_per_GPa": 4.3, "kinetic_energy_and_motion": "Ba 49%, Sn 46%"}, {"frequency_cm-1": 79, "symmetry": "B2g", "allowed_in": "Raman", "gruneisen_parameter": 1.1, "slope_cm-1_per_GPa": 2.8, "kinetic_energy_and_motion": "Ba 89%"}, {"frequency_cm-1": 79, "symmetry": "B1u", "allowed_in": "infrared", "gruneisen_parameter": 1.4, "slope_cm-1_per_GPa": 3.8, "kinetic_energy_and_motion": "Sn 59%, Ba 38%"}, {"frequency_cm-1": 80, "symmetry": "Ag", "allowed_in": "Raman", "gruneisen_parameter": 1.4, "slope_cm-1_per_GPa": 3.7, "kinetic_energy_and_motion": "Ba 47%, Sn 41%"}, {"frequency_cm-1": 86, "symmetry": "Ag", "allowed_in": "Raman", "gruneisen_parameter": 0.8, "slope_cm-1_per_GPa": 2.4, "kinetic_energy_and_motion": "Sn 92%"}, {"frequency_cm-1": 94, "symmetry": "B1u", "allowed_in": "infrared", "gruneisen_parameter": 1.6, "slope_cm-1_per_GPa": 5.0, "kinetic_energy_and_motion": "Ba 53%, Sn 47%"}, {"frequency_cm-1": 94, "symmetry": "B2g", "allowed_in": "Raman", "gruneisen_parameter": 1.1, "slope_cm-1_per_GPa": 3.4, "kinetic_energy_and_motion": "Sn 95%"}, {"frequency_cm-1": 101, "symmetry": "B3u", "allowed_in": "infrared", "gruneisen_parameter": 1.5, "slope_cm-1_per_GPa": 5.0, "kinetic_energy_and_motion": "Sn 91%"}, {"frequency_cm-1": 107, "symmetry": "B2g", "allowed_in": "Raman", "gruneisen_parameter": 1.1, "slope_cm-1_per_GPa": 3.9, "kinetic_energy_and_motion": "Sn 88%"}, {"frequency_cm-1": 140, "symmetry": "B3u", "allowed_in": "infrared", "gruneisen_parameter": 1.6, "slope_cm-1_per_GPa": 7.4, "kinetic_energy_and_motion": "Ca 84%"}, {"frequency_cm-1": 147, "symmetry": "B2g", "allowed_in": "Raman", "gruneisen_parameter": 1.1, "slope_cm-1_per_GPa": 5.6, "kinetic_energy_and_motion": "Ca 98%"}, {"frequency_cm-1": 147, "symmetry": "B1u", "allowed_in": "infrared", "gruneisen_parameter": 1.2, "slope_cm-1_per_GPa": 6.0, "kinetic_energy_and_motion": "Ca 82%"}, {"frequency_cm-1": 153, "symmetry": "Ag", "allowed_in": "Raman", "gruneisen_parameter": 1.2, "slope_cm-1_per_GPa": 6.1, "kinetic_energy_and_motion": "Ca 88%"}, {"frequency_cm-1": 158, "symmetry": "Au", "allowed_in": "neither Raman nor infrared", "gruneisen_parameter": 1.4, "slope_cm-1_per_GPa": 7.6, "kinetic_energy_and_motion": "Ca 87%"}, {"frequency_cm-1": 159, "symmetry": "B2u", "allowed_in": "infrared", "gruneisen_parameter": 1.3, "slope_cm-1_per_GPa": 7.1, "kinetic_energy_and_motion": "Ca 83%"}, {"frequency_cm-1": 161, "symmetry": "Ag", "allowed_in": "Raman", "gruneisen_parameter": 1.6, "slope_cm-1_per_GPa": 9.0, "kinetic_energy_and_motion": "Ca 89%"}, {"frequency_cm-1": 166, "symmetry": "B3g", "allowed_in": "Raman", "gruneisen_parameter": 1.3, "slope_cm-1_per_GPa": 7.1, "kinetic_energy_and_motion": "Ca 91%"}, {"frequency_cm-1": 168, "symmetry": "B1u", "allowed_in": "infrared", "gruneisen_parameter": 1.2, "slope_cm-1_per_GPa": 6.9, "kinetic_energy_and_motion": "Ca 85%"}, {"frequency_cm-1": 169, "symmetry": "B2g", "allowed_in": "Raman", "gruneisen_parameter": 1.2, "slope_cm-1_per_GPa": 6.9, "kinetic_energy_and_motion": "Ca 91%"}, {"frequency_cm-1": 170, "symmetry": "B3u", "allowed_in": "infrared", "gruneisen_parameter": 1.03, "slope_cm-1_per_GPa": 5.9, "kinetic_energy_and_motion": "Ca 89%"}, {"frequency_cm-1": 172, "symmetry": "B1g", "allowed_in": "Raman", "gruneisen_parameter": 1.33, "slope_cm-1_per_GPa": 7.7, "kinetic_energy_and_motion": "Ca 91%"}], "bulk_modulus_GPa": 30, "percent_change_of_axes_for_1_percent_of_volume": {"a": 0.34, "b": 0.27, "c": 0.38}}, "ground_state": {"method": "r²SCAN", "program": "dft", "energy_above_hull_meV_per_atom": 0, "magnetic_order": "none"}, "notes_on_the_results": {"notes": ["A separate calculation of its harmonic spectrum, by frozen waves, found no imaginary mode at its own wavevectors.", "The remaining notes are on the crystal's structure and ground state.", "At its size, the gap in r²SCAN is typically 20 to 40% too narrow, by our tests, and can be under half the real one."]}, "run_times": {"this_property": ["r²SCAN relaxation in a fixed cell, 6 runs (12 atoms, 90 k-points): from 10 s (2 steps) to 23 s (3 steps) on 16 vCPUs, summing to 98 s.", "r²SCAN DFPT Γ-point phonons with their ground state, 4 runs (12 atoms): from 81 s (90 k-points) to 6.0 min (350 k-points) on 16 vCPUs, summing to 13 min.", "Together these used 3.9 vCPU-hours."]}}